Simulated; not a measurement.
{"formula": "Cs2NaPuBr5", "space_group": "Cmc2_1", "property": "Bader charges", "method": {"name": "r²SCAN+U (U = 1 eV on Pu), with Bader's analysis of the density", "program": "our DFT code", "known_error": "In our tests on over 100 crystals, our DFT code's and VASP's mean charges of an element differed by 0.01 e in the median, and by about 0.3 e at most, in perchlorates, where our DFT code's match a calculation with all the electrons."}, "notes": ["A Bader charge is not an oxidation state: in a salt it's usually smaller, and in an alloy it also counts how the atoms share the space.", "Our own script averages the atoms' charges, and gives any maximum of the density on a bond between two like atoms of a non-metal or metalloid to those atoms.", "The values leave out spin–orbit coupling.", "The remaining notes are on the crystal's structure and ground state.", "In our tests, r²SCAN+U put plutonium's dihalides, Pu₂Cl₅ and Pu₂Br₅ 40 to 110 meV per atom below mixtures of the metal and the trihalide. That is doubtful, since a study of the phase diagram of Pu and PuCl₃ found no lower chloride (Los Alamos report LADC-5728).", "The ground state's two gaps alone don't show whether spin–orbit coupling has inverted the bands.", "With spin–orbit coupling a gap in r²SCAN+U is usually too narrow, unless the bands are inverted, so it needn't be nearer the real one than the gap without.", "r²SCAN+U can choose the wrong magnetic order, or give one to a crystal that really has none."], "caution": "The crystal's structure or ground state is in some doubt; see the notes after the results.", "structure": {"cell": {"a": 4.674, "b": 20.053, "c": 14.892}, "sites": [["Cs", "4a", 0, 0.109, 0], ["Cs", "4a", 0, 0.132, 0.3948], ["Na", "4a", 0, 0.489, 0.2207], ["Pu", "4a", 0, 0.2089, 0.6852], ["Br", "4a", 0, 0.0605, 0.6391], ["Br", "4a", 0, 0.2844, 0.0514], ["Br", "4a", 0, 0.3064, 0.3176], ["Br", "4a", 0, 0.3611, 0.6936], ["Br", "4a", 0, 0.4987, 0.9056]], "relaxed_in": "r²SCAN+U (U = 1 eV on Pu)", "starting_structure": "a calculated one from the Alexandria database"}, "values": {"mean_charges_e": {"Cs": 0.84, "Na": 0.87, "Pu": 1.51, "Br": -0.81}, "mean_basin_volumes_Å3": {"Cs": 39.7, "Na": 10.8, "Pu": 26.3, "Br": 45.8}}, "ground_state": {"method": "r²SCAN+U", "program": "our DFT code", "energy_above_hull_meV_per_atom": 17, "magnetic_order": "ferromagnetic", "kind_of_order_is_decided_in_this_method": false}, "notes_on_the_results": {"notes": ["The remaining notes are on the crystal's structure and ground state.", "The crystal's relaxation moved far from the starting structure.", "The lowest calculated mixture of competing phases rests on the fitted energy of Pu, with which that metal's compounds can be off by 1 eV for each of its atoms. Alloys and other metal-rich compounds of Pu are left out in r²SCAN+U, and one of them might lower the mixture.", "The ground state's moments on plutonium are the spins alone, without the orbital moments that spin–orbit coupling brings. The real moments on plutonium, and their order, may be quite different, or they may vanish.", "The magnetic order is undecided, since the lowest states are too close to rank with confidence.", "The gap depends on the order: in r²SCAN+U and on the same k-points, another state, with opposed spins and no net moment, has a gap that is 0.05 eV wider."]}, "run_times": {"this_property": ["Our DFT code, r²SCAN+U single point with Bader charges (18 atoms, 81 k-points, spin-polarised): 1.9 min on 16 vCPUs (Intel Xeon)."]}}